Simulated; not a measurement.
{"material": "amorphous AlErO₃ on monolayer MoTe₂", "family": "amorphous insulators on monolayer channels", "design": {"channel": "MoTe2", "host": "Al", "guest": "Er", "share": 0.5, "nitrogen": 0}, "what": "one periodic stack of amorphous AlErO₃ and monolayer MoTe₂, with two interfaces", "formula": "Al30Er30Mo12H8O94Te24", "method": "A stack is periodic, with one perfect trigonal prismatic sheet of 12 formula units between the two faces of a film of the insulator. The film was melted and quenched alone by the learned potential PET-MAD, with every mass set to 25 u, and four hydrogens on each face, which extra anions balance (two H₂O in an oxide). Restraints kept it within 21 Å, the anions apart, and each hydrogen on an anion near its face. That potential, with D3's dispersion, laid the sheet on the film and set the stack's height. Then r²SCAN+rVV10 relaxed its atoms for up to about eight steps at Γ, and r²SCAN at one other k-point lined up the sheet and the film's middle by the potentials at their atoms. The insulator's edges are medians over 6 cells of the glass alone, which PET-MAD quenched and r²SCAN relaxed. They are from PBE0 with 1/ε∞ of exact exchange, in one snapshot of PET-MAD's zero-point and 300 K vibrations. The sheet is cut from the 2H crystal, as r²SCAN+rVV10 relaxes that. Its edges are the free sheet's in HSE06, each moved as spin–orbit coupling moves r²SCAN's. The code is our DFT code, but for the crystal, the spin–orbit shifts and the glass's ε∞, which are VASP's.", "check_against_measurements": {"summary": "This method failed its check, against 20 barriers for holes by photoemission on MoS₂ and WS₂ of one or more layers. A change of insulator was 1.31 eV off (root mean square), where 0.5 was allowed and predicting no change gives 1.28. The values were 1.0 eV off, and the worst, one each of TiO₂ and ZnO, 2.5 eV. Three changes of channel on silica were 0.95 eV off, against 0.57. Six conduction edges by internal photoemission were from 0.4 eV too low to 1.4 eV too high. These figures are from before hydrogen was tethered to the anions in the melt. The channel's gap, which the barrier for electrons subtracts, is unchecked, as are the density, the permittivity and the bonds.", "properties": {}}, "known_limit": "Where our DFT code holds a lanthanide's 4f shell in the core, it uses pslibrary's PAW files with an added f projector. That projector was set by agreement with VASP, so a repeat in VASP isn't wholly independent.", "caveats": ["The barriers rest on the dipoles of the film's faces, which the potential and the assumed amount of hydrogen set, and the standard errors leave that out. The potential feels no long-range field, and nothing keeps a film unpolarised. So a stack's barriers are for the film's middle, between faces whose own can differ by 2 eV. An insulator that is grown on a sheet may meet it quite differently, and its screening of the sheet's gap isn't included.", "A stack has a gap if r²SCAN gives it over 0.3 eV at its one k-point. The others are averaged in, and the mean is unsound if they are the majority.", "The learned potential treated Er as Y. DFT has Er with its 4f shell in the core, so the edges leave out any 4f levels.", "By our own rule, a cell is partly crystallised if its cations' strongest Bragg peak is over half a perfect crystal's. Glassy ones have 0.15 to 0.4 of it, and some lie between.", "The hybrid's gaps of these glasses can miss those of real films by about 2 eV either way. Silica's is 9.9 eV against a measured 8.9 (Afanas'ev and Stesmans, 2000).", "The quick quench leaves defects in some films, such as molecules of water, or silicon with under four anions."], "this_stack": {"electron_barrier_ev": 2.731, "hole_barrier_ev": 2.279, "r2scan_gap_at_one_k_point_ev": 1.474}, "mean_of_all_stacks": {"electron_barrier_ev": 2.323, "hole_barrier_ev": 2.687, "percent_with_a_gap": 100.0}, "partly_crystallised": false, "strongest_bragg_peak_of_the_cations": 0.174, "closest_pair_across_without_hydrogen": {"atoms": "Te–O", "angstrom": 3.11}, "hydrogens_on_no_anion": 0, "quench_ps": 14.4, "structure_from_learned_potential": {"lattice_angstrom": [[12.271, 0.0, 0.0], [-6.135, 10.627, 0.0], [0.0, 0.0, 25.17]], "sites_fractional": [["Mo", 0.1681, 0.6526, 0.0692], ["Te", 0.8375, 0.3206, 0.9981], ["Te", 0.8321, 0.3199, 0.1403], ["Mo", 0.3355, 0.9886, 0.0692], ["Te", 0.0019, 0.6548, 0.9982], ["Te", 0.0016, 0.6531, 0.1399], ["Mo", 0.1685, 0.1537, 0.0729], ["Te", 0.8335, 0.8204, 0.0002], ["Te", 0.8366, 0.8208, 0.1433], ["Mo", 0.3343, 0.4858, 0.0735], ["Te", 0.0013, 0.152, 0.0015], ["Te", 0.0015, 0.1549, 0.144], ["Mo", 0.5028, 0.8197, 0.0709], ["Te", 0.1696, 0.4847, 1.0], ["Te", 0.1669, 0.4892, 0.143], ["Mo", 0.5025, 0.3237, 0.0697], ["Te", 0.168, 0.9888, 0.999], ["Te", 0.1704, 0.9863, 0.1424], ["Mo", 0.6703, 0.6532, 0.0728], ["Te", 0.3317, 0.3195, 0.0009], ["Te", 0.3375, 0.3202, 0.1439], ["Mo", 0.8339, 0.9866, 0.0725], ["Te", 0.5021, 0.6485, 0.0029], ["Te", 0.5031, 0.655, 0.144], ["Mo", 0.6694, 0.1531, 0.0683], ["Te", 0.3361, 0.8202, 0.9989], ["Te", 0.3343, 0.8201, 0.1392], ["Mo", 0.8341, 0.4868, 0.0692], ["Te", 0.5022, 0.1559, 0.9972], ["Te", 0.5055, 0.1575, 0.1378], ["Mo", 0.0023, 0.822, 0.0706], ["Te", 0.668, 0.4887, 0.9984], ["Te", 0.6698, 0.486, 0.1425], ["Mo", 0.0022, 0.321, 0.0716], ["Te", 0.6689, 0.9843, 0.9982], ["Te", 0.6662, 0.988, 0.142], ["O", 0.2162, 0.7181, 0.6219], ["Al", 0.8557, 0.7238, 0.8207], ["Er", 0.6694, 0.9702, 0.3504], ["Er", 0.6909, 0.675, 0.4073], ["Er", 0.1955, 0.3812, 0.5594], ["O", 0.0429, 0.3171, 0.3631], ["O", 0.5884, 0.3096, 0.4728], ["Er", 0.239, 0.0437, 0.2841], ["O", 0.8618, 0.6132, 0.7789], ["O", 0.4923, 0.571, 0.8385], ["Er", 0.6219, 0.9171, 0.5078], ["Al", 0.4655, 0.2615, 0.7868], ["O", 0.3212, 0.6955, 0.3868], ["O", 0.2336, 0.2282, 0.577], ["O", 0.2191, 0.8246, 0.5301], ["O", 0.1403, 0.3182, 0.468], ["O", 0.6812, 0.8875, 0.6753], ["Al", 0.9461, 0.941, 0.3543], ["Al", 0.1146, 0.004, 0.6948], ["O", 0.2847, 0.4293, 0.7196], ["Al", 0.2981, 0.3761, 0.4506], ["O", 0.9719, 0.0237, 0.5797], ["Al", 0.2307, 0.2802, 0.7408], ["O", 0.2185, 0.6089, 0.8826], ["O", 0.6711, 0.5277, 0.5465], ["O", 0.9057, 0.7489, 0.5418], ["Er", 0.9175, 0.9169, 0.5043], ["O", 0.9445, 0.2997, 0.5469], ["Er", 0.8669, 0.0176, 0.6504], ["O", 0.334, 0.282, 0.791], ["O", 0.9509, 0.3961, 0.4445], ["Al", 0.9284, 0.3229, 0.6185], ["Er", 0.091, 0.278, 0.288], ["Al", 0.7026, 0.0268, 0.8168], ["O", 0.3843, 0.447, 0.5101], ["Er", 0.9569, 0.1673, 0.4202], ["O", 0.7522, 0.7576, 0.7816], ["Al", 0.3683, 0.8632, 0.2734], ["O", 0.2445, 0.4017, 0.8604], ["O", 0.0492, 0.4444, 0.8177], ["O", 0.5897, 0.4201, 0.7973], ["Er", 0.0051, 0.5537, 0.7615], ["O", 0.6976, 0.3387, 0.3791], ["O", 0.9981, 0.1961, 0.8708], ["Er", 0.0225, 0.7414, 0.3474], ["O", 0.9904, 0.8725, 0.833], ["Er", 0.0617, 0.7451, 0.5873], ["O", 0.1515, 0.8516, 0.4075], ["O", 0.4999, 0.6507, 0.7158], ["Al", 0.1325, 0.0643, 0.5744], ["O", 0.407, 0.1243, 0.827], ["O", 0.4637, 0.9298, 0.5468], ["O", 0.3352, 0.884, 0.862], ["Er", 0.3984, 0.3182, 0.3541], ["Al", 0.467, 0.753, 0.4177], ["Er", 0.441, 0.2899, 0.5252], ["Al", 0.3543, 0.9754, 0.5248], ["O", 0.8591, 0.7771, 0.3654], ["Al", 0.8245, 0.5938, 0.5173], ["O", 0.4522, 0.7085, 0.4833], ["Er", 0.2064, 0.0422, 0.4336], ["O", 0.3755, 0.9937, 0.2381], ["O", 0.3264, 0.5768, 0.6118], ["O", 0.6831, 0.1323, 0.5005], ["O", 0.7858, 0.9717, 0.8561], ["Al", 0.3345, 0.5785, 0.7393], ["Er", 0.1551, 0.499, 0.4145], ["O", 0.3661, 0.1039, 0.5588], ["O", 0.5009, 0.3369, 0.6079], ["Er", 0.6753, 0.577, 0.7408], ["O", 0.1593, 0.5347, 0.5089], ["Er", 0.3943, 0.5994, 0.3153], ["O", 0.6512, 0.1147, 0.6975], ["Er", 0.5664, 0.9685, 0.6286], ["O", 0.7223, 0.5119, 0.6673], ["O", 0.413, 0.0099, 0.6607], ["Al", 0.3094, 0.2968, 0.8596], ["Er", 0.1259, 0.5885, 0.2736], ["O", 0.0886, 0.4276, 0.6217], ["Al", 0.8078, 0.2146, 0.7194], ["O", 0.4603, 0.72, 0.8955], ["Er", 0.3364, 0.8935, 0.3857], ["Al", 0.8394, 0.4662, 0.6672], ["O", 0.1243, 0.0022, 0.511], ["Er", 0.9472, 0.0357, 0.8001], ["O", 0.2192, 0.1696, 0.6937], ["Al", 0.0871, 0.3289, 0.8291], ["O", 0.9878, 0.607, 0.6699], ["O", 0.7045, 0.7786, 0.4822], ["O", 0.8212, 0.1234, 0.7712], ["Er", 0.6018, 0.1573, 0.4337], ["O", 0.4459, 0.8018, 0.6805], ["O", 0.0535, 0.5631, 0.355], ["Al", 0.6219, 0.4895, 0.614], ["O", 0.1654, 0.7441, 0.791], ["O", 0.4554, 0.3642, 0.8916], ["Al", 0.3526, 0.5731, 0.8588], ["Er", 0.8786, 0.3629, 0.3603], ["O", 0.8153, 0.3641, 0.6161], ["Al", 0.571, 0.8193, 0.7257], ["O", 0.0568, 0.9328, 0.3134], ["Al", 0.8163, 0.1506, 0.5315], ["O", 0.2338, 0.22, 0.2956], ["Er", 0.5556, 0.6298, 0.5348], ["O", 0.2125, 0.6062, 0.7141], ["O", 0.4295, 0.9628, 0.7637], ["O", 0.7663, 0.1542, 0.3852], ["Er", 0.1948, 0.944, 0.8208], ["O", 0.2115, 0.4709, 0.2846], ["O", 0.8715, 0.0251, 0.3368], ["O", 0.1841, 0.9408, 0.7352], ["O", 0.5643, 0.5944, 0.6216], ["O", 0.8447, 0.0539, 0.4875], ["O", 0.9708, 0.9859, 0.7146], ["O", 0.1943, 0.1328, 0.8718], ["O", 0.85, 0.3765, 0.7231], ["Al", 0.5051, 0.0863, 0.718], ["O", 0.9405, 0.5537, 0.5349], ["O", 0.4922, 0.9406, 0.3186], ["Al", 0.1928, 0.5733, 0.6468], ["O", 0.3234, 0.4604, 0.3904], ["O", 0.141, 0.9682, 0.6276], ["O", 0.7262, 0.6337, 0.8695], ["O", 0.3437, 0.7136, 0.2603], ["O", 0.2221, 0.8239, 0.3049], ["O", 0.6162, 0.0803, 0.8491], ["O", 0.4859, 0.2171, 0.7231], ["O", 0.3873, 0.0257, 0.4565], ["O", 0.0108, 0.0155, 0.417], ["O", 0.7435, 0.0406, 0.5827], ["O", 0.5365, 0.7772, 0.5815], ["Al", 0.5743, 0.4919, 0.8569], ["Er", 0.3192, 0.7189, 0.547], ["Al", 0.4848, 0.6772, 0.6416], ["Al", 0.4627, 0.0174, 0.8315], ["Er", 0.3675, 0.1645, 0.6444], ["O", 0.9572, 0.621, 0.2718], ["Al", 0.6655, 0.4252, 0.425], ["Al", 0.2724, 0.7331, 0.8335], ["O", 0.3481, 0.1049, 0.3547], ["O", 0.3286, 0.2542, 0.4382], ["O", 0.5435, 0.9216, 0.4237], ["O", 0.8991, 0.2064, 0.6655], ["Al", 0.9889, 0.4512, 0.5103], ["O", 0.0936, 0.2318, 0.7784], ["O", 0.5678, 0.7436, 0.3691], ["O", 0.9506, 0.3604, 0.2717], ["O", 0.5681, 0.4744, 0.3948], ["Er", 0.6461, 0.7714, 0.8514], ["O", 0.3454, 0.6554, 0.7999], ["O", 0.5983, 0.8747, 0.7893], ["O", 0.7861, 0.5728, 0.4485], ["Er", 0.2757, 0.8248, 0.707], ["O", 0.4695, 0.4765, 0.2896], ["H", 0.4568, 0.0572, 0.2252], ["H", 0.4399, 0.4406, 0.2549], ["H", 0.8962, 0.3447, 0.2415], ["H", 0.9192, 0.6385, 0.242], ["H", 0.1395, 0.5401, 0.8654], ["H", 0.9174, 0.1696, 0.8865], ["H", 0.1237, 0.1198, 0.8933], ["H", 0.4308, 0.7706, 0.9125]]}, "structure_after_r2scan": {"lattice_angstrom": [[12.271, 0.0, 0.0], [-6.135, 10.627, 0.0], [0.0, 0.0, 25.17]], "sites_fractional": [["Mo", 0.1551, 0.6123, 0.0691], ["Te", 0.8141, 0.2799, 0.9942], ["Te", 0.8097, 0.2789, 0.1421], ["Mo", 0.3003, 0.9368, 0.0683], ["Te", 0.9783, 0.6139, 0.0014], ["Te", 0.9765, 0.6116, 0.1348], ["Mo", 0.1558, 0.1127, 0.0706], ["Te", 0.8112, 0.7808, 0.9964], ["Te", 0.8128, 0.7796, 0.1441], ["Mo", 0.2991, 0.4337, 0.0714], ["Te", 0.9772, 0.1117, 0.0037], ["Te", 0.9789, 0.1144, 0.138], ["Mo", 0.4775, 0.7898, 0.0704], ["Te", 0.145, 0.4451, 0.9961], ["Te", 0.1436, 0.4466, 0.1441], ["Mo", 0.4789, 0.2939, 0.0677], ["Te", 0.1444, 0.9478, 0.9952], ["Te", 0.1461, 0.9461, 0.1435], ["Mo", 0.6579, 0.6124, 0.0705], ["Te", 0.3083, 0.2795, 0.9962], ["Te", 0.3137, 0.2788, 0.1438], ["Mo", 0.7999, 0.935, 0.0711], ["Te", 0.4778, 0.6093, 0.0052], ["Te", 0.4789, 0.6127, 0.1379], ["Mo", 0.6584, 0.1128, 0.0675], ["Te", 0.3114, 0.7794, 0.996], ["Te", 0.3091, 0.781, 0.1423], ["Mo", 0.7995, 0.4341, 0.0682], ["Te", 0.4793, 0.1147, 1.0], ["Te", 0.4819, 0.1165, 0.1312], ["Mo", 0.9789, 0.7922, 0.0695], ["Te", 0.6457, 0.4483, 0.9942], ["Te", 0.6452, 0.4447, 0.143], ["Mo", 0.9782, 0.2909, 0.0701], ["Te", 0.6447, 0.943, 0.9956], ["Te", 0.6432, 0.9473, 0.1435], ["O", 0.1984, 0.7315, 0.6166], ["Al", 0.8599, 0.7308, 0.8169], ["Er", 0.6738, 0.9826, 0.3588], ["Er", 0.6991, 0.6848, 0.4114], ["Er", 0.2137, 0.4062, 0.5635], ["O", 0.0505, 0.3303, 0.3642], ["O", 0.5947, 0.3194, 0.4716], ["Er", 0.2377, 0.0662, 0.2898], ["O", 0.8626, 0.6165, 0.7759], ["O", 0.4951, 0.5732, 0.8308], ["Er", 0.6307, 0.924, 0.511], ["Al", 0.4679, 0.2657, 0.7823], ["O", 0.3304, 0.6998, 0.3919], ["O", 0.239, 0.2388, 0.5734], ["O", 0.2508, 0.8404, 0.5152], ["O", 0.1458, 0.3311, 0.4694], ["O", 0.689, 0.9032, 0.6771], ["Al", 0.9575, 0.9561, 0.3622], ["Al", 0.1207, 0.0123, 0.6919], ["O", 0.2759, 0.4329, 0.7184], ["Al", 0.3035, 0.3861, 0.4552], ["O", 0.9722, 0.0294, 0.5769], ["Al", 0.2324, 0.2852, 0.7385], ["O", 0.2245, 0.613, 0.8817], ["O", 0.6779, 0.5355, 0.5471], ["O", 0.9121, 0.7607, 0.5346], ["Er", 0.922, 0.9284, 0.5011], ["O", 0.9472, 0.3077, 0.5463], ["Er", 0.871, 0.0257, 0.6488], ["O", 0.3393, 0.2901, 0.7876], ["O", 0.9608, 0.4035, 0.446], ["Al", 0.9326, 0.3259, 0.6175], ["Er", 0.1037, 0.3117, 0.2885], ["Al", 0.7042, 0.0264, 0.8159], ["O", 0.3957, 0.459, 0.5125], ["Er", 0.9649, 0.1817, 0.4219], ["O", 0.7571, 0.7644, 0.7771], ["Al", 0.3795, 0.8886, 0.2844], ["O", 0.2479, 0.4027, 0.8583], ["O", 0.0504, 0.442, 0.8179], ["O", 0.5938, 0.4237, 0.7932], ["Er", 0.0006, 0.5505, 0.7662], ["O", 0.7092, 0.3515, 0.3791], ["O", 0.0026, 0.1911, 0.8692], ["Er", 0.0306, 0.7581, 0.3544], ["O", 0.9953, 0.8794, 0.8282], ["Er", 0.0951, 0.8034, 0.5641], ["O", 0.159, 0.8715, 0.4125], ["O", 0.4969, 0.6574, 0.7131], ["Al", 0.1337, 0.0775, 0.573], ["O", 0.4097, 0.1287, 0.8223], ["O", 0.477, 0.938, 0.5503], ["O", 0.3365, 0.8875, 0.8585], ["Er", 0.3959, 0.3372, 0.3575], ["Al", 0.4768, 0.7575, 0.4233], ["Er", 0.4545, 0.307, 0.5253], ["Al", 0.3848, 0.9949, 0.5217], ["O", 0.876, 0.7953, 0.3789], ["Al", 0.8307, 0.601, 0.5168], ["O", 0.4583, 0.7154, 0.4889], ["Er", 0.2241, 0.0606, 0.4388], ["O", 0.3667, 0.005, 0.2462], ["O", 0.3444, 0.5848, 0.6033], ["O", 0.6831, 0.1379, 0.5002], ["O", 0.7866, 0.9684, 0.8539], ["Al", 0.3289, 0.5852, 0.7337], ["Er", 0.163, 0.5053, 0.4179], ["O", 0.3795, 0.1171, 0.5541], ["O", 0.5053, 0.3458, 0.6083], ["Er", 0.6801, 0.5823, 0.739], ["O", 0.1703, 0.5465, 0.5097], ["Er", 0.4069, 0.6205, 0.3199], ["O", 0.6538, 0.1175, 0.697], ["Er", 0.5767, 0.9774, 0.6289], ["O", 0.7307, 0.5157, 0.6683], ["O", 0.4181, 0.0174, 0.6568], ["Al", 0.3135, 0.298, 0.8567], ["Er", 0.1453, 0.6219, 0.2849], ["O", 0.0915, 0.4437, 0.6191], ["Al", 0.8095, 0.2132, 0.7202], ["O", 0.4673, 0.7138, 0.8937], ["Er", 0.3349, 0.8861, 0.3971], ["Al", 0.8316, 0.4515, 0.6726], ["O", 0.1254, 0.989, 0.5158], ["Er", 0.9465, 0.0348, 0.7965], ["O", 0.2269, 0.1772, 0.691], ["Al", 0.0895, 0.3267, 0.8281], ["O", 0.9915, 0.5735, 0.6783], ["O", 0.7084, 0.786, 0.4845], ["O", 0.8243, 0.1205, 0.7704], ["Er", 0.6128, 0.1723, 0.4325], ["O", 0.4489, 0.8124, 0.6769], ["O", 0.0622, 0.5809, 0.3624], ["Al", 0.6306, 0.4964, 0.6148], ["O", 0.1591, 0.7445, 0.7912], ["O", 0.46, 0.3709, 0.8887], ["Al", 0.3562, 0.574, 0.854], ["Er", 0.8902, 0.3782, 0.3643], ["O", 0.8125, 0.3583, 0.619], ["Al", 0.5705, 0.8258, 0.7237], ["O", 0.0591, 0.9425, 0.3174], ["Al", 0.8186, 0.1603, 0.5301], ["O", 0.2313, 0.2393, 0.2957], ["Er", 0.5607, 0.6388, 0.5385], ["O", 0.2166, 0.625, 0.7094], ["O", 0.4299, 0.9671, 0.7599], ["O", 0.776, 0.1699, 0.3875], ["Er", 0.1965, 0.9449, 0.8161], ["O", 0.2237, 0.4997, 0.2914], ["O", 0.8696, 0.0277, 0.349], ["O", 0.1875, 0.9447, 0.7315], ["O", 0.5798, 0.6059, 0.6243], ["O", 0.8465, 0.0617, 0.4859], ["O", 0.9762, 0.9933, 0.711], ["O", 0.2018, 0.133, 0.8687], ["O", 0.8382, 0.3681, 0.7304], ["Al", 0.5074, 0.0926, 0.7147], ["O", 0.9519, 0.568, 0.5331], ["O", 0.497, 0.9677, 0.332], ["Al", 0.1303, 0.5842, 0.6506], ["O", 0.3289, 0.4686, 0.3939], ["O", 0.1514, 0.9826, 0.624], ["O", 0.7278, 0.6387, 0.8645], ["O", 0.3659, 0.7434, 0.2697], ["O", 0.2309, 0.8311, 0.3167], ["O", 0.6175, 0.082, 0.8462], ["O", 0.487, 0.2224, 0.7182], ["O", 0.4076, 0.0444, 0.4535], ["O", 0.033, 0.0411, 0.4221], ["O", 0.7522, 0.0532, 0.5828], ["O", 0.5551, 0.7914, 0.5837], ["Al", 0.5766, 0.4959, 0.8522], ["Er", 0.329, 0.7258, 0.5515], ["Al", 0.4889, 0.6807, 0.6401], ["Al", 0.4642, 0.021, 0.8279], ["Er", 0.3714, 0.1698, 0.6404], ["O", 0.9854, 0.6573, 0.2745], ["Al", 0.6696, 0.4345, 0.4234], ["Al", 0.2705, 0.7346, 0.8313], ["O", 0.3384, 0.132, 0.3586], ["O", 0.3386, 0.2683, 0.4433], ["O", 0.5529, 0.925, 0.4296], ["O", 0.9082, 0.2139, 0.6667], ["Al", 0.9994, 0.4623, 0.5117], ["O", 0.0958, 0.2286, 0.7775], ["O", 0.5768, 0.7519, 0.3733], ["O", 0.9659, 0.3924, 0.2756], ["O", 0.575, 0.4867, 0.393], ["Er", 0.6466, 0.771, 0.8457], ["O", 0.3414, 0.6561, 0.7968], ["O", 0.5961, 0.8753, 0.7883], ["O", 0.7894, 0.5798, 0.4483], ["Er", 0.2827, 0.8368, 0.7023], ["O", 0.462, 0.4865, 0.2913], ["H", 0.4361, 0.0638, 0.2242], ["H", 0.4186, 0.4466, 0.2588], ["H", 0.9104, 0.3826, 0.2466], ["H", 0.9548, 0.6819, 0.2444], ["H", 0.1454, 0.5424, 0.8666], ["H", 0.9233, 0.1632, 0.8865], ["H", 0.1262, 0.1201, 0.8863], ["H", 0.4365, 0.7644, 0.9099]]}, "definitions": "The barrier for holes is the channel's valence edge less the insulator's, and that for electrons is the insulator's conduction edge less the channel's. By our own rule, the glass's valence edge passes over one filled level for every 20 anions, which in oxides usually puts it 0.2 to 0.7 eV under the highest, and with nitrogen can put it further. Its conduction edge passes over up to as many empty levels that are spread over fewer than ten atoms.", "run_times": ["r²SCAN and HSE06 on the channel in our DFT code, 2 runs (3 to 12 atoms): 17 to 235 s each on 16 vCPUs (AMD EPYC, Intel Xeon).", "melt, quench and vibrations of the glass with PET-MAD, 6 runs (110 atoms): 2,322 to 3,211 s each on 4 vCPUs (AMD EPYC).", "r²SCAN relaxation of the glass in our DFT code, 6 runs (110 atoms): 105 to 1,560 s each on 16 vCPUs (AMD EPYC, Intel Xeon).", "levels of the glass in our DFT code, once with HSE06 and twice with dielectric-dependent PBE0, 6 runs (110 atoms): 203 to 401 s each on 16 vCPUs (AMD EPYC, Intel Xeon).", "melt and quench of the film with PET-MAD, 16 runs (162 atoms): 2,057 to 3,717 s each on 4 vCPUs (AMD EPYC).", "relaxation of the sheet on the film with PET-MAD and D3, 16 runs (198 atoms): 492 to 860 s each on 4 vCPUs (AMD EPYC, Intel Xeon).", "r²SCAN+rVV10 relaxation of the stack in our DFT code, 15 runs (198 atoms): 114 to 372 s each on 16 vCPUs (AMD EPYC, Intel Xeon).", "r²SCAN+rVV10 relaxation of the stack in our DFT code, with no result as it stopped with an error, 2 runs: 229 to 234 s each on 16 vCPUs (AMD EPYC)."]}